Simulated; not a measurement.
{"formula": "CsKTlCl3", "space_group": "P2_1/m", "property": "Bader charges", "method": {"name": "r²SCAN+rVV10, with Bader's analysis of the density", "program": "our DFT code", "known_error": "In our tests on over 100 crystals, our DFT code's and VASP's mean charges of an element differed by 0.01 e in the median, and by about 0.3 e at most, in perchlorates, where our DFT code's match a calculation with all the electrons."}, "notes": ["Sites are numbered by element in the order of the structure's list, and are given only where an element's atoms differ by 0.05 e or more.", "A Bader charge is not an oxidation state: in a salt it's usually smaller, and in an alloy it also counts how the atoms share the space.", "Our own script averages the atoms' charges, and gives any maximum of the density on a bond between two like atoms of a non-metal or metalloid to those atoms.", "The values leave out spin–orbit coupling.", "The remaining notes are on the crystal's structure and ground state.", "Without spin–orbit coupling, the gap in r²SCAN+rVV10 of a halide of Tl or Pb is typically about 10% too narrow.", "With spin–orbit coupling a gap in r²SCAN+rVV10 is usually too narrow, so it needn't be nearer the real one than the gap without."], "structure": {"cell": {"a": 7.986, "b": 4.397, "c": 12.03, "beta": 102.99}, "sites": [["Cs", "2e", 0.1581, 0.25, 0.2012], ["K", "2e", 0.735, 0.25, 0.451], ["Tl", "2e", 0.3676, 0.25, 0.8575], ["Cl", "2e", 0.0592, 0.25, 0.6556], ["Cl", "2e", 0.54, 0.25, 0.6477], ["Cl", "2e", 0.7663, 0.25, 0.0087]], "relaxed_in": "r²SCAN+rVV10", "starting_structure": "a calculated one from the Alexandria database"}, "values": {"mean_charges_e": {"Cs": 0.85, "K": 0.86, "Tl": 0.69, "Cl": -0.8}, "charges_of_unlike_sites_e": {"Cl1": -0.81, "Cl2": -0.82, "Cl3": -0.76}, "mean_basin_volumes_Å3": {"Cs": 37.9, "K": 21.8, "Tl": 34.6, "Cl": 36.1}}, "ground_state": {"method": "r²SCAN+rVV10", "program": "our DFT code", "energy_above_hull_meV_per_atom": 47, "magnetic_order": "none"}, "run_times": {"this_property": ["Our DFT code, r²SCAN+rVV10 single point with Bader charges (12 atoms, 100 k-points): 13 s on 16 vCPUs (Intel Xeon)."]}}